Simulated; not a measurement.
{"formula": "TlGaSe2", "space_group": "I4/mcm", "property": "lattice thermal conductivity", "of": {"temperature_K": 600}, "method": {"name": "the phonons' Boltzmann equation with three-phonon, four-phonon and isotope scattering, and wave-like tunnelling between branches, on forces from r²SCAN+rVV10", "program": "The DFT code, phono3py 4.13 and FourPhonon 1.3, with our own scripts for the force constants", "known_error": "In our tests near 300 K, some in PBEsol, crystals that were too anharmonic for this method or had imaginary modes came out at 0.3 to 4 times the measured value."}, "notes": ["Wavevectors q are in the reciprocal axes of the conventional cell. After ≡ comes the shortest equivalent one.", "The vibrations are calculated without spin–orbit coupling, which can shift them with such heavy atoms.", "The remaining notes are on the crystal's structure and ground state.", "The measured crystal that matches it was made under high pressure, and may be only metastable at normal pressure.", "Without spin–orbit coupling, a narrow gap in r²SCAN+rVV10 of a compound of Sb, Te, Hg or Tl can be too wide as well as too narrow.", "With spin–orbit coupling a gap in r²SCAN+rVV10 is usually too narrow, so it needn't be nearer the real one than the gap without."], "caution": "Some of these results are doubtful; see the notes after them.", "values": {"conductivity_W_per_m_K": null}, "structure": {"cell": {"a": 8.025, "c": 6.42}, "sites": [["Tl", "4a", 0, 0, 0.25], ["Ga", "4b", 0, 0.5, 0.25], ["Se", "8h", 0.1613, 0.6613, 0]], "relaxed_in": "r²SCAN+rVV10", "starting_structure": "a measured one from the Crystallography Open Database"}, "ground_state": {"method": "r²SCAN+rVV10", "program": "dft", "energy_above_hull_meV_per_atom": 0, "magnetic_order": "none"}, "notes_on_the_results": {"notes": ["The conductivity isn't settled, since at 600 K the calculated widths of its phonons are on average 23.3% of their frequencies, counting none as over 100%, and we trust this perturbation theory only up to 8%. Without four-phonon scattering, whose calculated rates are unsure once they are so high, the mean width would be 9.3%. The fitted force constants give no imaginary phonon.", "The solution itself came to 0.42 W/(m K), as a mean over directions. That and the figures below may be far off, and count as no values. In our tests, crystals that were too anharmonic mostly came out at 0.4 to 0.9 times their measured conductivities, but CuI at 4 times. The force constants were fitted to the forces in 90 randomly displaced supercells, with Born charges found by perturbation theory with r²SCAN.", "By direction, the solution came to 0.16 W/(m K) in the plane of a and b, and 0.92 along c.", "The heat capacity is 1.59 MJ/(m³ K). In displacements as large as classical thermal motion's, the cubic forces are 28% of the harmonic ones. The strongest bonds set that figure, which says little of a loosely held atom. Over all the modes, most of which carry little heat, the phonons' widths are on average 23.3% of their frequencies, and would be 9.3% without four-phonon scattering. Four-phonon collisions make 40% of the scattering of those that carry the heat.", "Half of the heat is carried by phonons below 107 cm⁻¹, and nine tenths below 217, in a spectrum that reaches 276. Half is carried by free paths of over 1.7 nm, in modes that hold 4.3% of the heat capacity. Half is carried by phonons that are faster than 1.9 km/s, and half by those that live longer than 0.93 ps. These medians follow whichever modes still carry the heat, so more scattering can raise them. Those figures are of the mean over directions. In the worst one, half of the heat is carried by modes that hold 0.52% of the heat capacity, and the carriers' velocities have a median component that way of 0.88 km/s, and their lifetimes a median of 0.94 ps. In the best, those are 3.9%, 1.9 km/s and 0.93 ps.", "By frequency, in steps of 25 cm⁻¹ from zero, the shares of the heat are 11, 11, 12, 12, 17, 20, 3, 3, 2 and 5%, with 4% above 250. By branch, counted from the lowest at each wavevector, the first 6 carry 4, 6, 2, 4, 5 and 4%, and the other 18 together 75%.", "These are the 8 modes with the largest shares of the heat on this mesh of 1,782 wavevectors, each with its number of equivalent wavevectors, its frequency, speed and lifetime, and their joint share: branch 2 at q = (1/9, 0, 1/11), ×8, 12 cm⁻¹, 1.9 km/s, 12 ps, 2.0%; branch 2 at q = (1/9, 0, 0), ×4, 7 cm⁻¹, 1.3 km/s, 30 ps, 1.3%; branch 2 at q = (1/9, 1/9, 0), ×4, 10 cm⁻¹, 1.5 km/s, 17 ps, 0.8%; branch 1 at q = (1/9, 0, 1/11), ×8, 9 cm⁻¹, 1.3 km/s, 9.1 ps, 0.8%; branch 1 at q = (1/9, 0, 0), ×4, 6 cm⁻¹, 1.3 km/s, 15 ps, 0.7%; branch 14 at q = (1/3, 2/9, 5/11), ×16, 106 cm⁻¹, 2.6 km/s, 1.4 ps, 0.7%; branch 14 at q = (4/9, 1/3, 5/11), ×16, 107 cm⁻¹, 2.7 km/s, 1.4 ps, 0.7%; branch 14 at q = (1/3, 1/9, 5/11), ×16, 106 cm⁻¹, 2.6 km/s, 1.4 ps, 0.6%. The modes nearest Γ also stand for the longer waves that the mesh misses, so their shares, and those of the lowest frequencies, depend on the mesh. The four-phonon rates are sampled at random, so the lifetime and share of a mode that is scattered mostly that way can be far off.", "It would be 97% higher without four-phonon scattering, 1% higher with one isotope of each element, and 1% higher by relaxation times. The rise without four-phonon scattering is more than those collisions' share suggests, partly since it rests on modes with little other scattering, which are sampled coarsely. Tunnelling between modes gives 29% of it, or 0.12 W/(m K), which is left out of the shares of the heat above. Our own correction for the longest sound waves, which phono3py's mesh samples poorly, gives 2% of the conductivity. In grains of 100 nm, whose walls scatter every phonon, it is 0.41 W/(m K), or 98% as much. That includes 0.12 W/(m K) of tunnelling, which was calculated again with the walls' scattering added to the modes' widths. Of the heat in those grains, tunnelling aside, half is carried below 107 cm⁻¹ and nine tenths below 219, and the lowest three branches carry 11%. With tunnelling, the conductivity within such a grain is 0.15 W/(m K) along a, 0.15 along b and 0.91 along c. Tunnelling isn't calculated again for the mean values without four-phonon scattering and with one isotope of each element, but is held at 0.12 W/(m K).", "By the fitted force constants, the lowest optical mode at Γ is 20 cm⁻¹, moving the atoms mostly perpendicular to c, with 100% of its kinetic energy on Tl; and the lowest mode of the waves that double the cell, at the zone-boundary point q = (0, 0, 1) ≡ (1, 0, 0), is 15 cm⁻¹, moving the atoms mostly along c, with 100% of its kinetic energy on Tl. Under 40 cm⁻¹ the fit can be off by tens of cm⁻¹, and can hide a weak instability. A mode can be low because its atoms are heavy, so these shares needn't show which atom is held most loosely.", "At 600 K its phonons are strongly damped. Heat then also shifts their frequencies, which is left out, and can change the value by a third or more.", "A separate calculation of its harmonic spectrum, by frozen waves, found no imaginary mode at its own wavevectors."]}, "run_times": {"this_property": ["Drawing of randomly displaced supercells: 1 s on 4 vCPUs (AMD EPYC).", "r²SCAN+rVV10 single point, 76 runs: from 10 s (32 atoms, 9 k-points) to 36 s (40 atoms, 18 k-points) on 16 vCPUs (AMD EPYC), summing to 20 min.", "r²SCAN+rVV10 single point, 18 runs: from 22 s to 36 s (both of those: 24 atoms, 12 k-points) on 4 vCPUs (AMD EPYC), summing to 8.6 min.", "r²SCAN DFPT permittivity and Born charges with their ground state (8 atoms, 192 k-points, 8×8×8 k-mesh for the density and further k-points of its own for the field's response): 45 s on 16 vCPUs (AMD EPYC).", "phono3py and FourPhonon, phonon Boltzmann transport with three-phonon scattering and randomly sampled four-phonon processes, after a fit of force constants to given forces (8 atoms, 1,782 three-phonon q-points): 2.4 min on 16 vCPUs (Intel Xeon).", "Together these used 6.8 vCPU-hours."]}}